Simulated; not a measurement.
{"formula": "BaCe2CoS5", "space_group": "I4/mcm", "property": "a calculation that gave no result", "of": {"calculation": "small strains"}, "method": {"name": "small strains, for the crystal as relaxed in r²SCAN", "program": "The DFT code for the ground state"}, "notes": ["The remaining notes are on the crystal's structure and ground state.", "r²SCAN leaves the 4f electron of trivalent Ce at the Fermi level, which can make an insulator a metal. A partly filled 4f shell has several states in r²SCAN, and a calculation can end in one that is up to 0.1 eV per atom above the lowest.", "Beside the open 4f shell of trivalent Ce, Eu or Yb, the gap in r²SCAN usually opens at the 4f levels, and was 4 to 8 times too narrow in our tests on five oxides.", "r²SCAN can choose the wrong magnetic order, or give one to a crystal that really has none."], "caution": "The crystal's structure or ground state is in some doubt; see the notes after the results.", "structure": {"cell": {"a": 7.897, "c": 13.536}, "sites": [["Ba", "4a", 0, 0, 0.25], ["Ce", "8h", 0.163, 0.663, 0], ["Co", "4b", 0, 0.5, 0.25], ["S", "4c", 0, 0, 0], ["S", "16l", 0.147, 0.647, 0.3639]], "relaxed_in": "r²SCAN", "starting_structure": "a measured one from the Crystallography Open Database"}, "ground_state": {"method": "r²SCAN", "program": "dft", "energy_above_hull_meV_per_atom": 0, "magnetic_order": "antiferromagnetic", "kind_of_order_is_decided_in_this_method": false}, "notes_on_the_results": {"notes": ["A strained cell's electrons did not reach self-consistency.", "The remaining notes are on the crystal's structure and ground state.", "The magnetic order is undecided, since the lowest states are too close to rank with confidence.", "In its magnetic order, a distortion shifts atoms by up to 0.02 Å, which is averaged out in the structure that is given."]}, "run_times": {"this_calculation": ["r²SCAN relaxation in a fixed cell for the elastic constants, with its SCF unconverged, 7 runs (36 atoms, 144 k-points, spin-polarised): 11 to 28 min each on 16 vCPUs, summing to 2.4 h."]}}